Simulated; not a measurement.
{"material": "amorphous SiO₂/largely crystalline HfO₂ with an oxide layer of 50% Li and 50% Sc", "family": "dipole layers between amorphous silica and largely crystalline hafnia", "design": {"dopant": "Sc", "codopant": "Li", "share": 50}, "added_cations_1e14_per_cm2": {"Li": 3.63, "Sc": 3.63}, "method": "Learned potentials made this structure. NEP89 quenched the two films, and PET-MAD relaxed them, and then, with every mass set to 25 u, melted the middle of the stack at 5000 K, held it at 3200 K for 4.5 ps, cooled it to 1400 K in 9 ps and then to 100 K, and relaxed it. r²SCAN at 500 eV (PAW, Γ point, dipole correction) then relaxed it for up to 12 steps, towards 0.12 eV/Å. Atoms tagged 0 stayed where the potentials put them, and those tagged 2 moved as one body. The undoped stacks' and crystalline oxides' values were calculated beforehand in the DFT code, with the same PAW files. A threshold shift is the vacuum step of a blank, which is the same stack with a layer of HfO₂, less this stack's.", "check_against_measurements": "This method missed its check: for six elements, differences between mean shifts were 0.32 V off, where 0.25 was allowed and predicting no change gives 0.44. That supports a large change's direction, and not its size. The other quantities are unchecked. No measured shift was compared for Li. Measured with Sc alone, in other stacks: −0.05 V for a whole film of its oxide, with fixed charge taken out (Adachi et al., ECS Transactions 11(4), 157, 2007).", "limits": "There is no silicon channel, gate metal or fixed charge, and the layer was put at the interface by hand. The potentials have no explicit long-range electrostatics. PET-MAD's energies favour large dipoles more than r²SCAN's do, so it probably exaggerates differences between layers. The slab's free faces can set its gap. The melt's height is fixed by an assumed volume for each oxide, which the added thickness mostly repeats.", "note": "This is one small glass. Its step scatters from glass to glass by 0.6 to 1.2 V, depending on the layer, so only the mean of many is a prediction. A state's shares are as the DFT code divides it among the atoms, and another division would give other shares.", "zero_of_the_shifts": "The blank only adds HfO₂ to HfO₂, which should shift nothing, yet its vacuum step lies 0.26 ± 0.05 V from that of the stack with no layer, for an unknown cause. So the zero of these shifts is unsure by about that much, and those from the blank were mostly more negative than the measured ones.", "threshold_shift_of_all_cells_V": {"mean": -0.654, "standard_error": 0.082, "cells": 128, "mean_from_the_stack_with_no_layer": -0.389}, "r2SCAN": {"vacuum_step_hafnia_less_silica_eV": -0.134, "slab_gap_eV": 3.986, "highest_filled_state_shares": {"O": 0.95, "Si": 0.0, "Hf": 0.05, "Li": 0.0, "Sc": 0.0}, "lowest_empty_state_shares": {"O": 0.61, "Si": 0.32, "Hf": 0.04, "Li": 0.01, "Sc": 0.02}, "threshold_shift_V": -1.217, "largest_force_left_eV_per_angstrom": 0.119, "dopants": {"Li": {"effective_coordination_number": 3.19, "oxygen_bond_angstrom": 1.978, "share_of_its_oxygens_on_Si": 0.36, "share_of_its_oxygens_on_Hf": 0.71}, "Sc": {"effective_coordination_number": 4.48, "oxygen_bond_angstrom": 2.045, "share_of_its_oxygens_on_Si": 0.44, "share_of_its_oxygens_on_Hf": 0.62}}, "Si_O_Si_bridges": 42, "oxygens_on_one_Si": 11, "O_O_bonds": 0}, "structure_from_the_learned_potentials": {"cell_angstrom": [10.5, 10.5, 28.0], "elements": "O O O O Si O O Si O Si O Si O O O O O Si Si O O Si Si Si O Si O O O Si O O O Si Si O O O Si O Si O O Si O Si O O Si O O O O O Si O O O O O O Si O Si Si O O O Si O O Si O O Hf O O O O O Hf O Hf Hf O O O Hf Hf O Hf Hf O O Hf Hf O O O O O O O O O Hf O O Hf Hf O O O O O O O Hf O O O Hf Hf Hf O Hf Hf O O O Hf O O O Hf O O O Hf O Hf O Hf O Li O Sc O O O Sc Li Li O Li O O Sc Sc O", "tags": "1110101011001110101010100111111101010000011100000000000110011100111100011122121222121121222221111111221212212122121121211121112222122112211121221111111111111111", "positions_angstrom": [[10.378, 5.812, 11.921], [8.237, 7.114, 10.074], [9.894, 2.676, 11.922], [5.884, 2.443, 5.566], [0.548, 1.598, 11.494], [0.564, 1.267, 5.481], [5.855, 8.886, 11.42], [8.22, 1.629, 8.366], [9.779, 4.389, 9.84], [5.256, 7.419, 11.709], [4.979, 0.571, 7.331], [3.121, 4.092, 7.749], [4.8, 0.601, 12.537], [0.359, 8.9, 9.909], [7.809, 4.206, 11.607], [8.508, 2.124, 5.326], [7.555, 0.523, 18.742], [9.2, 8.319, 5.943], [1.406, 7.978, 9.068], [8.0, 7.351, 5.337], [5.673, 0.653, 10.073], [5.835, 0.018, 8.584], [7.257, 5.079, 12.831], [1.862, 1.843, 8.843], [3.276, 1.653, 5.697], [4.343, 7.87, 9.078], [9.161, 10.207, 14.211], [3.443, 4.763, 9.2], [1.645, 4.289, 10.91], [0.458, 5.321, 10.515], [8.355, 2.156, 9.884], [0.99, 6.439, 9.443], [7.012, 6.582, 7.614], [8.925, 3.379, 10.786], [3.934, 6.487, 6.236], [2.898, 8.428, 9.568], [9.583, 1.3, 7.563], [5.411, 6.386, 5.541], [4.66, 1.943, 6.516], [0.157, 7.94, 5.294], [6.974, 6.236, 6.013], [9.19, 8.576, 12.143], [3.078, 2.269, 9.897], [8.237, 9.629, 13.029], [1.915, 0.639, 7.752], [9.534, 1.0, 5.959], [1.792, 3.168, 7.881], [2.84, 7.321, 5.376], [8.152, 7.243, 8.574], [7.395, 0.229, 8.178], [2.162, 9.77, 5.491], [4.149, 7.168, 7.677], [7.429, 4.682, 5.695], [3.195, 5.057, 6.461], [1.643, 8.293, 5.874], [7.455, 0.217, 12.098], [4.83, 6.878, 10.254], [9.048, 9.944, 5.692], [7.467, 2.858, 7.608], [8.234, 5.733, 13.982], [4.07, 3.992, 11.834], [5.921, 0.0, 11.556], [4.41, 3.12, 7.605], [1.981, 0.748, 6.106], [3.145, 3.821, 10.516], [0.654, 1.601, 9.876], [5.494, 8.957, 8.734], [1.822, 1.96, 12.407], [7.337, 3.072, 6.0], [9.196, 7.953, 7.546], [1.437, 8.235, 7.47], [0.171, 9.049, 11.51], [5.336, 1.073, 17.754], [0.338, 8.618, 19.072], [2.174, 0.554, 22.278], [0.422, 6.953, 22.702], [3.855, 2.726, 14.609], [2.178, 9.801, 20.694], [7.313, 3.364, 19.048], [5.675, 9.808, 20.69], [9.173, 0.556, 22.276], [5.674, 7.281, 20.891], [9.131, 9.735, 18.56], [5.674, 0.558, 22.275], [8.558, 3.622, 16.642], [6.396, 4.094, 13.832], [5.674, 2.031, 20.885], [7.328, 1.931, 17.345], [7.425, 8.395, 21.174], [7.425, 4.513, 22.647], [5.674, 5.808, 22.279], [0.426, 3.141, 21.176], [3.926, 4.512, 22.651], [0.47, 3.566, 18.775], [4.905, 7.082, 16.902], [0.11, 2.998, 16.695], [1.446, 6.339, 17.794], [5.359, 5.988, 15.215], [7.141, 0.977, 15.68], [0.729, 1.832, 15.222], [0.424, 4.511, 22.647], [9.175, 7.276, 20.881], [4.098, 5.806, 18.245], [7.427, 6.955, 22.701], [0.677, 7.318, 14.826], [7.425, 3.145, 21.173], [2.174, 7.274, 20.888], [5.924, 8.8, 16.755], [3.923, 8.393, 21.178], [7.119, 4.809, 15.787], [7.425, 9.763, 22.649], [0.423, 9.76, 22.645], [5.89, 3.495, 16.724], [2.174, 2.024, 20.886], [3.998, 8.606, 18.756], [2.11, 3.91, 16.756], [3.922, 6.954, 22.706], [5.626, 4.423, 18.604], [9.176, 2.027, 20.887], [3.094, 7.524, 16.136], [3.911, 3.377, 19.018], [2.27, 4.624, 18.606], [3.924, 3.144, 21.176], [3.218, 1.152, 13.55], [2.742, 5.541, 14.191], [2.052, 8.369, 18.01], [2.174, 5.804, 22.28], [5.674, 4.559, 20.692], [3.924, 1.704, 22.702], [3.926, 9.762, 22.651], [4.308, 4.446, 13.778], [7.423, 1.705, 22.7], [9.172, 9.804, 20.691], [9.662, 1.186, 17.334], [5.782, 9.871, 18.573], [9.175, 4.553, 20.69], [0.424, 1.702, 22.705], [6.671, 5.876, 17.449], [1.548, 5.748, 15.77], [0.086, 4.538, 15.27], [9.174, 5.807, 22.274], [7.476, 8.599, 19.063], [0.425, 8.39, 21.173], [2.177, 4.553, 20.695], [0.448, 3.19, 13.816], [1.497, 9.778, 16.89], [0.065, 0.007, 15.739], [0.124, 0.107, 11.874], [4.204, 7.57, 12.914], [7.194, 8.682, 13.849], [2.511, 8.054, 13.946], [9.045, 4.283, 18.882], [4.299, 2.298, 16.716], [9.107, 9.13, 16.678], [5.872, 7.411, 14.043], [1.179, 8.173, 12.38], [2.54, 9.998, 14.246], [9.908, 6.918, 13.378], [7.501, 9.607, 15.63], [6.274, 6.279, 12.334]]}, "structure_after_r2SCAN": {"cell_angstrom": [10.5, 10.5, 28.0], "elements": "O O O O Si O O Si O Si O Si O O O O O Si Si O O Si Si Si O Si O O O Si O O O Si Si O O O Si O Si O O Si O Si O O Si O O O O O Si O O O O O O Si O Si Si O O O Si O O Si O O Hf O O O O O Hf O Hf Hf O O O Hf Hf O Hf Hf O O Hf Hf O O O O O O O O O Hf O O Hf Hf O O O O O O O Hf O O O Hf Hf Hf O Hf Hf O O O Hf O O O Hf O O O Hf O Hf O Hf O Li O Sc O O O Sc Li Li O Li O O Sc Sc O", "tags": "1110101011001110101010100111111101010000011100000000000110011100111100011122121222121121222221111111221212212122121121211121112222122112211121221111111111111111", "positions_angstrom": [[10.352, 5.818, 11.898], [8.236, 7.101, 10.07], [9.874, 2.705, 11.896], [5.884, 2.443, 5.566], [0.508, 1.607, 11.469], [0.564, 1.267, 5.481], [5.76, 8.904, 11.395], [8.22, 1.629, 8.366], [9.767, 4.406, 9.809], [5.214, 7.416, 11.692], [4.979, 0.571, 7.331], [3.121, 4.092, 7.749], [4.728, 0.626, 12.508], [0.347, 8.92, 9.878], [7.775, 4.224, 11.564], [8.508, 2.124, 5.326], [7.491, 0.51, 18.666], [9.2, 8.319, 5.943], [1.406, 7.989, 9.071], [8.0, 7.351, 5.337], [5.64, 0.664, 10.055], [5.835, 0.018, 8.584], [7.214, 5.084, 12.796], [1.862, 1.843, 8.843], [3.276, 1.653, 5.697], [4.342, 7.879, 9.072], [9.136, 10.152, 14.153], [3.44, 4.762, 9.194], [1.626, 4.287, 10.883], [0.446, 5.328, 10.503], [8.347, 2.165, 9.877], [0.993, 6.45, 9.438], [7.012, 6.582, 7.614], [8.905, 3.406, 10.762], [3.934, 6.487, 6.236], [2.898, 8.451, 9.558], [9.583, 1.3, 7.563], [5.411, 6.386, 5.541], [4.66, 1.943, 6.516], [0.157, 7.94, 5.294], [6.974, 6.236, 6.013], [9.124, 8.584, 12.061], [3.074, 2.267, 9.891], [8.185, 9.616, 12.979], [1.915, 0.639, 7.752], [9.534, 1.0, 5.959], [1.792, 3.168, 7.881], [2.84, 7.321, 5.376], [8.152, 7.243, 8.574], [7.395, 0.229, 8.178], [2.162, 9.77, 5.491], [4.149, 7.168, 7.677], [7.429, 4.682, 5.695], [3.195, 5.057, 6.461], [1.643, 8.293, 5.874], [7.389, 0.221, 12.081], [4.815, 6.871, 10.231], [9.048, 9.944, 5.692], [7.467, 2.858, 7.608], [8.192, 5.738, 13.94], [4.05, 4.006, 11.824], [5.854, 0.014, 11.544], [4.41, 3.12, 7.605], [1.981, 0.748, 6.106], [3.132, 3.822, 10.511], [0.639, 1.614, 9.854], [5.498, 8.956, 8.71], [1.793, 1.946, 12.368], [7.337, 3.072, 6.0], [9.196, 7.953, 7.546], [1.437, 8.235, 7.47], [0.115, 9.068, 11.477], [5.286, 1.06, 17.664], [0.271, 8.611, 19.001], [2.106, 0.558, 22.206], [0.353, 6.956, 22.63], [3.8, 2.732, 14.593], [2.109, 9.804, 20.622], [7.241, 3.364, 18.972], [5.606, 9.812, 20.618], [9.105, 0.559, 22.204], [5.606, 7.285, 20.819], [9.075, 9.728, 18.499], [5.606, 0.562, 22.202], [8.504, 3.601, 16.588], [6.352, 4.092, 13.778], [5.606, 2.035, 20.812], [7.246, 1.92, 17.288], [7.357, 8.398, 21.102], [7.356, 4.516, 22.575], [5.606, 5.811, 22.207], [0.357, 3.144, 21.104], [3.857, 4.515, 22.578], [0.404, 3.558, 18.713], [4.837, 7.08, 16.854], [0.051, 2.971, 16.646], [1.379, 6.334, 17.735], [5.278, 5.963, 15.168], [7.171, 0.963, 15.615], [0.678, 1.817, 15.158], [0.356, 4.514, 22.575], [9.106, 7.28, 20.809], [4.027, 5.811, 18.189], [7.359, 6.958, 22.629], [0.616, 7.316, 14.78], [7.357, 3.148, 21.101], [2.106, 7.277, 20.816], [5.873, 8.795, 16.682], [3.855, 8.396, 21.106], [7.077, 4.796, 15.746], [7.356, 9.766, 22.577], [0.354, 9.764, 22.572], [5.825, 3.495, 16.652], [2.106, 2.027, 20.814], [3.948, 8.592, 18.681], [2.041, 3.907, 16.696], [3.854, 6.957, 22.634], [5.557, 4.429, 18.544], [9.107, 2.03, 20.814], [3.033, 7.511, 16.074], [3.849, 3.377, 18.939], [2.205, 4.621, 18.544], [3.855, 3.148, 21.104], [3.156, 1.153, 13.548], [2.668, 5.527, 14.148], [1.989, 8.362, 17.96], [2.106, 5.808, 22.207], [5.605, 4.563, 20.62], [3.855, 1.707, 22.63], [3.857, 9.766, 22.579], [4.257, 4.455, 13.78], [7.355, 1.709, 22.627], [9.104, 9.808, 20.619], [9.653, 1.158, 17.3], [5.727, 9.86, 18.505], [9.107, 4.557, 20.618], [0.356, 1.705, 22.633], [6.603, 5.876, 17.383], [1.464, 5.73, 15.718], [0.007, 4.527, 15.211], [9.106, 5.81, 22.201], [7.413, 8.589, 18.983], [0.357, 8.394, 21.101], [2.108, 4.556, 20.623], [0.37, 3.206, 13.794], [1.476, 9.777, 16.834], [0.018, -0.014, 15.701], [0.041, 0.128, 11.83], [4.158, 7.534, 12.891], [7.141, 8.662, 13.79], [2.459, 8.039, 13.932], [8.985, 4.278, 18.812], [4.231, 2.304, 16.674], [9.064, 9.114, 16.619], [5.82, 7.389, 14.021], [1.117, 8.201, 12.358], [2.516, 9.983, 14.216], [9.846, 6.945, 13.342], [7.455, 9.582, 15.581], [6.262, 6.302, 12.294]]}, "run_times": ["melt and quench of 2 cells with the learned potential PET-MAD, 64 runs (160 atoms): 2,253 to 5,041 s each on 4 vCPUs (AMD EPYC, Intel Xeon).", "r²SCAN relaxation, 128 runs (160 atoms): 98 to 742 s each on 16 vCPUs (AMD EPYC, Intel Xeon).", "HSE06 single point, 4 runs (160 atoms): 437 to 565 s each on 16 vCPUs (AMD EPYC)."]}